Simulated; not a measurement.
{"fragment": "Me-amd", "formula": "C4H9N2", "abbreviations": {"Me-amd": "N,N'-dimethylacetamidinate, C4H9N2"}, "face": "NiSi(010)", "about": "Part of a network of reactions for the thermal atomic layer deposition of NiSi on itself. The slab was cut from the crystal at rev-vdW-DF2's lattice (a = 5.156, b = 3.364, c = 5.600 Å), and is 6.7 Å thick, with its lowest 40% of atoms held and Ni and Si outermost. In rev-vdW-DF2 its surface energy is 16% above that of the lowest face that was tried, (111), at chemical potentials midway between those of the film's equilibria with its two neighbouring solids. In rev-vdW-DF2's tests of this slab with Cl, CO and an adatom, a finer k-mesh than the energies' moved an energy of adsorption by up to 0.01 eV (0.9%), a wider cell (where the site was the same) by 0.05 eV (3.9%), and more held layers by 0.03 eV (2.3%), where the percentages are of those energies' mean size. Large adsorbates in the wide cell also shift the top atoms sideways, by up to 0.5 Å, which those tests don't cover. ", "method": "Plane-wave PAW DFT. rev-vdW-DF2 made the structures and vibrations, from starts that learned potentials proposed, and r²SCAN+rVV10, optB88-vdW and RPBE are single points on those structures. optB88-vdW is close kin to rev-vdW-DF2, so their agreement shows little, and RPBE has no dispersion, so it binds large fragments too weakly. A star marks what is adsorbed. Each fragment is alone in its cell on a clean face, where a film that grows is crowded and rough. Energies are electronic, with no zero-point energy unless they say so. The slab is Ni40Si40, with its lowest 32 atoms held, in a cell of 1.16 nm² by 25 Å, with a dipole correction. Its k-mesh is 2×2 shifted for structures and 3×3 shifted for energies, which are extrapolated from a Gaussian smearing of 0.2 eV. Each energy had a search for lower electronic states. rev-vdW-DF2's also tested for a magnet, and the other methods have spin only where it found one. Free molecules and solids were relaxed in rev-vdW-DF2 too, in cells and meshes of their own, and each method has one cutoff for them and the slab. Atoms count as bonded within 1.22 times the sum of their covalent radii plus 0.1 Å, and hollows of different stacking aren't told apart. Wavenumbers are with the slab held still, so by the reduced mass the stretch of a bond to one of its atoms is too low, by up to about half where that atom is much the lighter.", "search": "The learned potential PET-MAD relaxed 112 starts, which were made by docking it at random sites. It then tried 96 changes to the lowest. Another learned potential relaxed 144 more starts. DFT relaxed 2 of the proposed structures.", "known_errors": ["Against 9 binding energies of H, O and small molecules on Ru, Rh and Ir, derived from measurements, the mean absolute error was 0.33 eV (29% of the mean size) in rev-vdW-DF2, 0.49 (43%) in r²SCAN+rVV10, 0.33 (29%) in optB88-vdW and 0.29 (25%) in RPBE. In rev-vdW-DF2, all of them were too strong. RPBE's error is mostly that of NH₃ and two alkanes, which it binds too weakly or not at all. In rev-vdW-DF2, 7 differences between them of over 0.2 eV (0.61 on average) were 25% off, and 100% had the right sign. So rev-vdW-DF2 missed our pass mark (0.2 eV and 25%, with differences under 50% off and 85% right in sign). Trends between faces are barely tested. No measured case had a halogen, a precursor or a large ligand, or was on Mo or a compound.", "A random 75 early fragments were searched again, about three times as hard and from another seed. In rev-vdW-DF2 that found a state over 0.1 eV lower (3% of a mean formation energy) in 6 of them, by at most 0.8 eV. The larger ones among them had had about 50 to 65 starts on PET-MAD, where later ones have 112."], "first_starts_that_became_something_else_on_PET-MAD": {"CH3NC(CH3)NCH2* + H*": 1}, "formation_energy_eV": {"reaction": "4 CH4(g) + 2 NH3(g) → Me-amd* + 6.5 H2(g)", "rev-vdW-DF2": 2.19, "r²SCAN+rVV10": 2.44, "optB88-vdW": 2.08, "RPBE": 4.25, "range": "2.17 eV, 79% of their mean size (0.36 eV without RPBE)", "signs": "agree"}, "in_rev-vdW-DF2": {"bonded": "N to 1 Si (×2)", "bonds_to_the_slab_Å": {"N5–Si(s)": [1.86], "N11–Si(s)": [1.85]}, "own_bonds_Å": {"C1–N5": 1.47, "N5–C6": 1.34, "C6–C7": 1.51, "C6–N11": 1.34, "N11–C12": 1.47}, "bader_charge_e": -0.88, "bader_charges_e": {"C1": 0.31, "N5": -1.39, "C6": 1.02, "C7": 0.02, "N11": -1.39, "C12": 0.31}, "work_function_eV": {"clean": 5.01, "with_it": 3.56}, "largest_move_of_a_slab_atom_Å": 0.16, "poses_and_their_eV_above_it_on_the_structures_mesh": [["N to 1 Si (×2)", 0.0], ["N to 1 Ni and 1 Si; C to 1 Si; N to 1 Si", 0.42]], "structure_Å": "C1 0.00 0.00 2.65; H2 0.68 -0.33 3.46; H3 0.56 0.71 2.02; H4 -0.86 0.55 3.08; N5 -0.44 -1.13 1.81; C6 -0.96 -2.20 2.42; C7 -1.07 -2.18 3.93; H8 -1.38 -1.20 4.28; H9 -0.09 -2.40 4.38; H10 -1.79 -2.92 4.29; N11 -1.38 -3.29 1.75; C12 -1.74 -4.49 2.52; H13 -0.95 -4.76 3.24; H14 -2.71 -4.38 3.04; H15 -1.85 -5.33 1.82; Si(s) 0.09 -0.91 0.05; Si(s) -2.01 -3.33 0.01"}, "run_times": ["a search for a fragment's poses with the learned potential PET-MAD (95 atoms): 751 s on 16 vCPUs (AMD EPYC).", "relaxations with a learned potential, and not DFT (95 atoms): 36 s on one shared H100.", "rev-vdW-DF2 relaxation of a slab, 3 runs (80 to 95 atoms): 40 to 192 s each on 16 vCPUs (Intel Xeon).", "rev-vdW-DF2 single point on a slab, with a search for lower electronic states, 3 runs (80 to 95 atoms): 38 to 545 s each on 16 vCPUs (Intel Xeon).", "r²SCAN+rVV10 single point on a slab, with a search for lower electronic states, 2 runs (80 to 95 atoms): 164 to 477 s each on 16 vCPUs (AMD EPYC, Intel Xeon).", "optB88-vdW single point on a slab, with a search for lower electronic states, 2 runs (80 to 95 atoms): 35 to 204 s each on 16 vCPUs (AMD EPYC, Intel Xeon).", "RPBE single point on a slab, with a search for lower electronic states, 2 runs (80 to 95 atoms): 28 to 135 s each on 16 vCPUs (AMD EPYC, Intel Xeon).", "rev-vdW-DF2 force constants of an adsorbate by finite differences in the DFT code, 3 runs (95 atoms): 480 to 681 s each on 16 vCPUs (AMD EPYC, Intel Xeon)."]}